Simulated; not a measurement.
{"formula": "Ca4Ni2RhC5", "space_group": "C2/m", "property": "relaxed structure and formation energy", "method": {"name": "r²SCAN", "program": "dft", "known_error": "On alloys and other crystals with few anions or none in our tests, it missed measured formation enthalpies by 0.05 eV per atom and volumes by 1.5% on average. Its competing phases and elements may have used any of our builds. Put on one zero, their energies agreed within 0.13 meV per atom in nine of ten, but about one magnetic run in fifty ended in another state."}, "notes": ["A learned potential took the relaxation's first steps, and DFT finished it. No distortion of lower symmetry was looked for, except any that an order of spins or orbitals brings, so the crystal may be unstable against one.", "The hull is built from a list of measured and predicted phases of these elements, in the same method. Most of those were relaxed by a learned potential and then loosely by DFT, which in a few left the potential's cell as it was.", "In our tests the cohesive energies of 22 transition metals missed by 0.4 eV per atom on average, and a compound carries its elements' errors in proportion.", "The states at the Fermi level are averaged over about 0.1 eV.", "A label such as Ca1 counts that element's sites, in the structure's order.", "Our list of phases has no other structure of this formula, so none was compared."], "structure": {"cell": {"a": 11.033, "b": 3.918, "c": 9.66, "beta": 113.18}, "sites": [["Ca", "4i", 0.0991, 0, 0.3938], ["Ca", "4i", 0.2526, 0, 0.8365], ["Ni", "4i", 0.4577, 0, 0.1651], ["Rh", "2a", 0, 0, 0], ["C", "2b", 0, 0.5, 0], ["C", "4i", 0.3263, 0, 0.3908], ["C", "4i", 0.3967, 0, 0.3113]], "relaxed_in": "r²SCAN", "before_relaxation": {"source": "a calculated one, made by putting other elements into a structure from the Materials Project or the Crystallography Open Database and relaxing it with the learned potential PET-OMat", "space_group": "C2/m", "cell": {"a": 11.107, "b": 3.911, "c": 9.761, "beta": 112.79}, "sites": [["Ca", "4i", 0.1016, 0, 0.3964], ["Ca", "4i", 0.2539, 0, 0.8374], ["Ni", "4i", 0.4591, 0, 0.1665], ["Rh", "2a", 0, 0, 0], ["C", "2b", 0, 0.5, 0], ["C", "4i", 0.3262, 0, 0.3913], ["C", "4i", 0.3967, 0, 0.3119]]}}, "values": {"formation_energy_eV_per_atom": -0.282, "energy_above_hull_meV_per_atom": 20, "cohesive_energy_eV_per_atom": 5.38, "band_gap_eV": 0.0, "states_at_fermi_level_per_eV_per_atom": 0.21, "unenhanced_sommerfeld_coefficient_mJ_per_K2_per_mol_of_atoms": 0.49, "density_g_per_cm3": 3.81, "volume_Å3_per_atom": 16.0, "magnetic_order": "none", "dimensions_of_bonding": 3, "is_polar": false, "nearest_neighbours_Å": {"C–C": 1.29, "Ni–C": 1.79, "Rh–C": 1.96, "Ca–C": 2.52}, "neighbours": {"Ca1": "5 C (1 at 2.52, 2 at 2.74 and 2 at 2.84 Å)", "Ca2": "5 C (1 at 2.56, 2 at 2.60 and 2 at 2.81 Å)", "Ni": "2 C at 1.79 and 1.83 Å (173° apart) and 2 Rh at 2.68 Å", "Rh": "2 C at 1.96 Å (180° apart) and 4 Ni at 2.68 Å", "C1": "2 Ni at 1.83 Å, 2 Rh at 1.96 Å and 2 Ca at 2.56 Å", "C2": "1 C at 1.29 Å and 5 Ca (1 at 2.52, 2 at 2.74 and 2 at 2.81 Å)", "C3": "1 C at 1.29 Å, 1 Ni at 1.79 Å (C–C–Ni 167°) and 4 Ca (2 at 2.60 and 2 at 2.84 Å)"}, "shortest_distances_of_other_pairs_Å": {"Ca–Ni": 2.91, "Ca–Rh": 3.22, "Ca–Ca": 3.54, "Ni–Ni": 3.66, "Rh–Rh": 3.92}, "lowest_mixture_of_other_formulas": [{"formula": "Ca2RhC2", "space_group": "P-3m1", "share_of_atoms": 0.347, "formation_energy_eV_per_atom": -0.359, "structure_is_by_analogy": true}, {"formula": "Ca4Ni3C5", "space_group": "C2/m", "share_of_atoms": 0.333, "formation_energy_eV_per_atom": -0.264, "structure_is_from": "the Materials Project"}, {"formula": "CaNiC2", "space_group": "Cc", "share_of_atoms": 0.278, "formation_energy_eV_per_atom": -0.273, "structure_is_from": "our own calculations"}, {"formula": "CaNiRh", "space_group": "P4_122", "share_of_atoms": 0.042, "formation_energy_eV_per_atom": -0.345, "structure_is_from": "our own calculations"}], "energy_above_that_mixture_meV_per_atom": 20}, "notes_on_the_results": {"notes": ["Through its 5 C, Ca1 shares edges with 6 Ca, and corners with 6 Ca (Ca–C–Ca 90 to 178°). Through its 5 C, Ca2 shares edges with 4 Ca, and corners with 7 Ca (Ca–C–Ca 90 to 180°). That count leaves out Ni and Rh.", "The formation energy is relative to fcc Ca, ferromagnetic fcc Ni, fcc Rh and graphite.", "No lower state came from starting with parallel spins."]}, "run_times": {"relaxation_and_ground_state": ["r²SCAN single point, 5 runs (12 atoms): from 12 s (180 k-points, light settings) to 36 s (540 k-points) on 4 vCPUs, summing to 1.8 min.", "r²SCAN relaxation (12 atoms, 240 k-points, 6 steps): 27 s on 4 vCPUs (AMD EPYC 9R45).", "r²SCAN single point with band energies (12 atoms, 240 k-points, bands at 315 k-points): 3 s on one H100 GPU.", "Together these used 8.9 vCPU-minutes and 3 s of an H100."]}}